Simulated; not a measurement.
{"formula": "Eu2(SO4)3", "space_group": "R-3c", "property": "Bader charges", "method": {"name": "r²SCAN, with Bader's analysis of the density", "program": "our DFT code", "known_error": "In our tests on over 100 crystals, our DFT code's and VASP's mean charges of an element differed by 0.01 e in the median, and by about 0.3 e at most, in perchlorates, where our DFT code's match a calculation with all the electrons."}, "notes": ["A Bader charge is not an oxidation state: in a salt it's usually smaller, and in an alloy it also counts how the atoms share the space.", "Our own script averages the atoms' charges, and gives any maximum of the density on a bond between two like atoms of a non-metal or metalloid to those atoms.", "The remaining notes are on the crystal's structure and ground state.", "r²SCAN puts Eu's filled 4f levels too high, which narrows the gap of a compound of divalent Eu or closes it, and its volume can be 5% too small. It also binds trivalent Eu too weakly, by about 0.6 eV for each Eu atom beyond its usual error, in our test against measurement.", "Beside the open 4f shell of trivalent Ce, Eu or Yb, the gap in r²SCAN usually opens at the 4f levels, and was 4 to 8 times too narrow in our tests on five oxides.", "r²SCAN can choose the wrong magnetic order, or give one to a crystal that really has none."], "caution": "The crystal's structure or ground state is in some doubt; see the notes after the results.", "structure": {"cell": {"a": 9.397, "c": 24.128}, "sites": [["Eu", "12c", 0, 0, 0.1431], ["S", "18e", 0.2838, 0, 0.25], ["O", "36f", 0.0293, 0.2087, 0.201], ["O", "36f", 0.0318, 0.2196, 0.9077]], "relaxed_in": "r²SCAN", "starting_structure": "a guess, made by putting other elements into another crystal's structure, and relaxing or resizing it with learned potentials"}, "values": {"mean_charges_e": {"Eu": 2.29, "S": 4.15, "O": -1.42}, "mean_basin_volumes_Å3": {"Eu": 15.8, "S": 3.5, "O": 17.9}}, "ground_state": {"method": "r²SCAN", "program": "our DFT code", "energy_above_hull_meV_per_atom": 24, "magnetic_order": "ferromagnetic"}, "notes_on_the_results": {"notes": ["The basins leave out 17% of the cell, where the density is under 0.001 electrons per bohr³.", "The remaining notes are on the crystal's structure and ground state.", "The crystal lies 24 meV per atom above another structure of this formula, one built by analogy with a form of Sm₂S₃O₁₂, in space group C2/c.", "Its Eu has a moment of about 6 μB, which marks it as trivalent, or nearly so. The real trivalent ion has no moment in its ground state, since its orbital moment, which is left out here, cancels its spin. r²SCAN also puts its one empty majority-spin 4f level at or just above the Fermi level, which closes any real gap or makes it far too narrow."]}, "run_times": {"this_property": ["Our DFT code, r²SCAN single point with Bader charges (34 atoms, 4×4×4 k-mesh, spin-polarised): 82 s on 16 vCPUs (Intel Xeon)."]}}